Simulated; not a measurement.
{"formula": "Nb5Cu4Ge4", "space_group": "I4/m", "property": "electric field gradients and quadrupole couplings", "method": {"name": "r²SCAN", "program": "dft", "known_error": "In our tests on 74 crystals, 83 quadrupole couplings of various elements lay typically 10% from the measured ones, and within 25% four times in five, though small ones can be far off."}, "notes": ["The gradients are for atoms at rest. Vzz is the tensor's principal value of largest size. A coupling is the size of eQVzz/h, for the isotope's tabulated quadrupole moment Q (Stone, IAEA, INDC(NDS)-0833, 2021). A site's number counts its element's sites in the structure's order."], "caution": "Some of these results are doubtful; see the notes after them.", "structure": {"cell": {"a": 10.318, "c": 3.662}, "sites": [["Nb", "2a", 0, 0, 0], ["Nb", "8h", 0.3047, 0.372, 0], ["Cu", "8h", 0.1009, 0.5792, 0], ["Ge", "8h", 0.0605, 0.2527, 0]], "relaxed_in": "r²SCAN", "starting_structure": "a guess, made by putting other elements into another crystal's structure, and relaxing or resizing it with learned potentials"}, "values": {"sites": {"Nb1": {"Vzz_1e21_V_per_m2": -0.41, "asymmetry": 0.0, "isotope": "93Nb", "quadrupole_coupling_size_MHz": 3.21, "highest_NQR_line_MHz": 0.534}, "Nb2": {"Vzz_1e21_V_per_m2": -4.51, "asymmetry": 0.27, "isotope": "93Nb", "quadrupole_coupling_size_MHz": 34.9, "highest_NQR_line_MHz": 5.78}, "Cu": {"Vzz_1e21_V_per_m2": -1.02, "asymmetry": 0.31, "Vzz_axis": "at right angles to c", "isotope": "63Cu", "quadrupole_coupling_size_MHz": 5.44, "highest_NQR_line_MHz": 2.76}, "Ge": {"Vzz_1e21_V_per_m2": 2.24, "asymmetry": 0.46, "isotope": "73Ge", "quadrupole_coupling_size_MHz": 10.6, "highest_NQR_line_MHz": 1.74}}}, "ground_state": {"method": "r²SCAN", "program": "dft", "energy_above_hull_meV_per_atom": 0, "magnetic_order": "none"}, "notes_on_the_results": {"notes": ["By Löwdin's projections, Cu's d orbitals hold 9.71 electrons, and dxy + dx²−y² − (dxz + dyz)/2 − dz² is −0.03, with z along the axis of Vzz. These counts move charge from anions to cations, so they compare only between sites with like neighbours, and to about 0.03 electron. A positive imbalance makes Vzz more positive, but uneven p orbitals, which aren't counted, often outweigh it.", "At Nb1, Nb2 and Ge, a coarser mesh of k-points may change the gradient by up to a quarter, or by 0.04 × 10²¹ V/m² where it is small."]}, "run_times": {"this_property": ["r²SCAN single point with electric field gradients, 2 runs (13 atoms): 13 s (648 k-points) and 18 s (1,029 k-points) on 16 vCPUs (AMD EPYC).", "r²SCAN single point (13 atoms, 648 k-points): 19 s on 16 vCPUs (AMD EPYC).", "Together these used 13 vCPU-minutes."]}}